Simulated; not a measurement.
{"formula": "CNS2F5", "space_group": "P-1", "property": "spin–orbit splittings at the band edges", "method": {"name": "r²SCAN with spin–orbit coupling", "program": "dft", "known_error": "In our tests on 11 semiconductors with no atom heavier than tellurium, r²SCAN's split-off energies were typically 5% under the measured ones (in Carrier and Wei, arXiv:cond-mat/0403409), while its gaps are usually too narrow, and its spin splittings have had only one test against measurement (Sakano et al., arXiv:1205.3005)."}, "notes": ["The bands, and so the gap, were made self-consistent with spin–orbit coupling, with no atom moved.", "The crystal has an inversion, which with time reversal keeps every level twofold, so no band's spins are split.", "Coordinates of k are in the reciprocal axes of the conventional cell.", "The remaining notes are on the crystal's structure and ground state.", "In a crystal of molecules, the gap in r²SCAN+rVV10 was typically 35 to 45% narrower than by G₀W₀ in our tests."], "values": {"r²SCAN_gap_without_the_coupling_eV": 3.54, "r²SCAN_gap_with_the_coupling_eV": 3.54, "valence_top_at": "near k = (0.08, 0.46, −0.21)", "conduction_bottom_at": "near k = (0.21, 0.25, 0.17)", "valence_spin_splitting_meV": 0, "valence_spin_splitting_coefficient_α_eV_Å": 0, "conduction_spin_splitting_meV": 0, "conduction_spin_splitting_coefficient_α_eV_Å": 0}, "structure": {"cell": {"a": 4.703, "b": 7.211, "c": 7.713, "alpha": 97.23, "beta": 90.16, "gamma": 89.9}, "sites": [["C", "2i", 0.1287, 0.4889, 0.2179], ["N", "2i", 0.2442, 0.6072, 0.1427], ["S", "2i", 0.0235, 0.6726, 0.7064], ["S", "2i", 0.3906, 0.811, 0.228], ["F", "2i", 0.1283, 0.8641, 0.3559], ["F", "2i", 0.2414, 0.9133, 0.0826], ["F", "2i", 0.3415, 0.2315, 0.8941], ["F", "2i", 0.4528, 0.2819, 0.6204], ["F", "2i", 0.4671, -0.0045, 0.6968]], "relaxed_in": "r²SCAN+rVV10", "starting_structure": "a measured one from the Crystallography Open Database"}, "ground_state": {"method": "r²SCAN+rVV10", "program": "dft", "energy_above_hull_meV_per_atom": 324, "magnetic_order": "none"}, "notes_on_the_results": {"notes": ["Without the coupling, neither edge is a threefold level that lies clear of the other bands, so no split-off energy is given.", "The remaining notes are on the crystal's structure and ground state.", "Its volume ends 8% smaller than in the measured structure from which it began. The calculation leaves out thermal and zero-point expansion."]}, "run_times": {"this_property": ["r²SCAN single point (18 atoms, 36 k-points): 7 s on 4 vCPUs (Intel Xeon 6975P-C).", "r²SCAN single point (18 atoms, 150 k-points): 23 s on 4 vCPUs (Intel Xeon 6975P-C).", "r²SCAN single point with band energies, 2 runs (18 atoms, 36 k-points): 11 s (bands at 156 k-points) and 20 s (bands at 45 k-points) on 4 vCPUs.", "r²SCAN+SOC single point with band energies (18 atoms, 36 k-points, with a search for the band edges over many further k-points): 15 s on 16 vCPUs (Intel Xeon).", "Together these used 8.1 vCPU-minutes."]}}